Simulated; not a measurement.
{"formula": "Ba3BiSb2O9", "space_group": "P-3m1", "property": "Bader charges", "method": {"name": "r²SCAN, with Bader's analysis of the density", "program": "our DFT code", "known_error": "In our tests on over 100 crystals, our DFT code's and VASP's mean charges of an element differed by 0.01 e in the median, and by about 0.3 e at most, in perchlorates, where our DFT code's match a calculation with all the electrons."}, "notes": ["A Bader charge is not an oxidation state: in a salt it's usually smaller, and in an alloy it also counts how the atoms share the space.", "Our own script averages the atoms' charges, and gives any maximum of the density on a bond between two like atoms of a non-metal or metalloid to those atoms.", "Electrons between the atoms, as in an electride, count as an atom's unless the density has a maximum there.", "The values leave out spin–orbit coupling."], "caution": "The crystal's structure or ground state is in some doubt; see the notes after the results.", "structure": {"cell": {"a": 6.041, "c": 7.416}, "sites": [["Ba", "1a", 0, 0, 0], ["Ba", "2d", "1/3", "2/3", 0.3259], ["Bi", "1b", 0, 0, 0.5], ["Sb", "2d", "1/3", "2/3", 0.8378], ["O", "3e", 0.5, 0, 0], ["O", "6i", 0.1762, 0.8238, 0.6846]], "relaxed_in": "r²SCAN", "starting_structure": "a calculated one from the Alexandria database"}, "values": {"mean_charges_e": {"Ba": 1.6, "Bi": 1.98, "Sb": 2.7, "O": -1.36}, "mean_basin_volumes_Å3": {"Ba": 23.5, "Bi": 16.0, "Sb": 10.3, "O": 14.1}}, "ground_state": {"method": "r²SCAN", "program": "our DFT code", "energy_above_hull_meV_per_atom": 66, "magnetic_order": "none"}, "notes_on_the_results": {"notes": ["The remaining notes are on the crystal's structure and ground state.", "The ground state's Fermi level lies about 1.7 eV above a gap of about 0.4 eV, with 1 electron between them for every 15 atoms.", "By the formula's charges, its Sb has a partly filled s shell, so in the real crystal those ions may split into two valences and open a gap. In our tests BaBiO₃, SrBiO₃ and BiO₂ were metals with one Bi site, but had gaps in lower forms with two."]}, "run_times": {"this_property": ["Our DFT code, r²SCAN single point with Bader charges (15 atoms, 448 k-points): 12 s on 16 vCPUs (Intel Xeon)."]}}